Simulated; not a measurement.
{"formula": "ScHfB4", "space_group": "P6/mmm", "property": "phonon-limited electrical resistivity", "method": {"name": "Harmonic phonons and their coupling to the electrons by linear response in r²SCAN, without spin–orbit coupling, and then the Boltzmann equation, whose result our own script scales to the converged plasma energy", "program": "dft", "known_error": "In our tests it gave 0.35 to 1.6 times the measured resistivities of 37 compounds, and typically 0.85 times."}, "notes": ["The mesh of phonons stands for a supercell 13 Å wide. The electrons' smearing of 0.4 eV, with which the phonons were calculated, can hide a weak charge-density wave. For the sums over the Fermi surface, the phonons and their coupling were interpolated onto a much denser mesh.", "The resistivity that is given without an axis is the inverse of the conductivity's mean over directions, the mean free path is a mean too, and the plasma energy a root mean square.", "The mean free path isn't scaled to the converged plasma energy, and its convergence with the mesh for the Fermi surface wasn't checked. With an eighth of the points on the mesh for the Fermi surface, the resistivity comes out within 1%, and the wire's differs by under 1%. The full mesh's density of states is within 3% of the converged one. The phonons' own mesh wasn't refined.", "In our tests on 20 superconductors, λ in r²SCAN was typically 1.5 times the value inferred from experiment."], "caution": "The crystal's structure or ground state is in some doubt; see the notes after the results.", "structure": {"cell": {"a": 3.137, "c": 7.014}, "sites": [["Sc", "1a", 0, 0, 0], ["Hf", "1b", 0, 0, 0.5], ["B", "4h", "1/3", "2/3", 0.2519]], "relaxed_in": "r²SCAN", "starting_structure": "a calculated one, made by putting other elements into a structure from the Materials Project or the Crystallography Open Database and relaxing it with the learned potential PET-OMat"}, "values": {"resistivity_300K_microohm_cm": 7.4, "resistivity_by_axis_300K_microohm_cm": {"a": 7.2, "c": 8.0}, "resistivity_rise_300K_percent_per_K": 0.54, "resistivity_77K_microohm_cm": 0.35, "resistivity_of_8nm_wire_along_best_of_three_axes_300K_microohm_cm": 19, "current_weighted_mean_free_path_300K_nm": 18, "drude_lifetime_300K_fs": 22, "electronic_thermal_conductivity_by_wiedemann_franz_300K_W_per_m_K": 98, "plasma_energy_eV": 5.5, "plasma_energy_by_axis_eV": {"a": 5.5, "c": 5.4}, "root_mean_square_fermi_speed_1e6_m_per_s": 0.73, "states_of_both_spins_at_fermi_level_per_eV_per_atom": 0.21, "electron_phonon_coupling_lambda": 0.27, "transport_electron_phonon_coupling": 0.29, "phonon_energy_below_which_half_of_the_transport_coupling_lies_meV": 62, "phonon_energy_below_which_half_of_the_resistivity_at_77K_lies_meV": 21}, "ground_state": {"method": "r²SCAN", "program": "dft", "energy_above_hull_meV_per_atom": 5, "magnetic_order": "none"}, "notes_on_the_results": {"notes": ["In μΩ cm, the resistivity is 1207 times the transport coupling, λ_tr, over the square of the plasma energy in eV, times 0.69 for how fully 300 K excites the phonons, and times 0.94 for the rest: the current favours the states that scatter least, and the bands change within kT of the Fermi level. The rise with temperature and the value at 77 K are by Ziman's formula, which at 77 K lay 10 to 80% above the full Boltzmann equation in our tests.", "The wire is a square one along a, the best of three directions at right angles, whose walls scatter every electron diffusely. Wires in other directions may differ: in our two tests on cubic metals, they gave up to 7% more in NiAl, and about twice as much in ReO₃.", "The remaining notes are on the crystal's structure and ground state.", "Another structure of this formula, one from OQMD in space group Immm, lies 5 meV per atom below the crystal."]}, "run_times": {"this_property": ["r²SCAN single point, 2 runs (6 atoms): 3 s (256 k-points) and 4 s (1,792 k-points) on 4 vCPUs.", "r²SCAN relaxation (6 atoms, 864 k-points, 4 steps): 9 s on 4 vCPUs (Intel Xeon 6975P-C).", "r²SCAN DFPT electron–phonon coupling with its ground state, Boltzmann resistivity and Eliashberg equations (6 atoms, 864 k-points, 32-point q-mesh, 10,976-point fine k- and q-mesh): 8.5 min on 16 vCPUs (Intel Xeon).", "Together these used 2.3 vCPU-hours."]}}